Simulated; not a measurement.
{"formula": "K2CuGeBr5", "space_group": "Cmc2_1", "property": "effective masses", "method": {"name": "r²SCAN+rVV10 without spin–orbit coupling or phonons, as the bare bands' conductivity masses, averaged over each edge's carriers at 300 K", "program": "The DFT code and BoltzTraP2 26.3.1"}, "notes": ["A carrier's mass is the harmonic mean over directions.", "The distance to the next band is the least at one k-point, among the states within 0.1 eV of the edge.", "Values are capped at 50 mₑ. A heavier mass is only rough, and the interpolation's noise can make it far too light.", "The remaining notes are on the crystal's structure and ground state.", "r²SCAN binds monovalent Cu in halides too weakly against divalent Cu and the metal, by 0.3 to 0.5 eV for each Cu atom in our tests against measurement. So it makes the real CuCl, CuBr and CuI unstable, and halides with less Cu too stable.", "r²SCAN+rVV10 puts Cu's and Ag's filled d levels too high, so such a compound's gap is typically 1 to 2 eV too narrow, and can close."], "caution": "Some of these results are doubtful; see the notes after them.", "structure": {"cell": {"a": 4.165, "b": 18.546, "c": 13.309}, "sites": [["K", "4a", 0, 0.1146, 0], ["K", "4a", 0, 0.1267, 0.3761], ["Cu", "4a", 0, 0.4683, 0.2441], ["Ge", "4a", 0, 0.2041, 0.68], ["Br", "4a", 0, 0.0397, 0.6568], ["Br", "4a", 0, 0.2924, 0.0367], ["Br", "4a", 0, 0.3032, 0.326], ["Br", "4a", 0, 0.3458, 0.6868], ["Br", "4a", 0, 0.5014, 0.4158]], "relaxed_in": "r²SCAN+rVV10", "starting_structure": "a calculated one from the Alexandria database"}, "values": {"electron_mass_mₑ": 0.68, "electron_masses_by_direction_mₑ": {"along a": 0.27, "along c": 1.6, "along b": "over 50"}, "electron_density_of_states_mass_mₑ": 1.7, "effective_density_of_conduction_states_at_300_K_per_cm3": 5.7e+19, "conduction_bottom_at": "Γ", "distance_to_the_next_conduction_band_eV": 0.07, "hole_mass_mₑ": 2.6, "hole_masses_by_direction_mₑ": {"along a": 1.1, "along c": 3.9, "along b": "over 50"}, "hole_density_of_states_mass_mₑ": 4.8, "effective_density_of_valence_states_at_300_K_per_cm3": 2.7e+20, "valence_top_at": "Γ", "distance_to_the_next_valence_band_eV": 0.0}, "ground_state": {"method": "r²SCAN+rVV10", "program": "dft", "energy_above_hull_meV_per_atom": 22, "magnetic_order": "none"}, "notes_on_the_results": {"notes": ["Electrons, whose edge lies at Γ: 0.27 mₑ along a, 1.56 along c and 150 along b, with a harmonic mean of 0.68. Their density-of-states mass, with all bands and valleys, is 1.73 mₑ. At the edge's own wavevector, the next band lies 0.29 eV higher. Among the states within 0.1 eV of the edge, that vertical distance falls to about 0.07 eV.", "Holes, whose edge lies at Γ: 1.14 mₑ along a, 3.92 along c and 8800 along b, with a harmonic mean of 2.65. Their density-of-states mass, with all bands and valleys, is 4.85 mₑ. At the edge's own wavevector, the next band lies 0.04 eV lower. Among the states within 0.1 eV of the edge, that vertical distance falls to zero.", "The gap of these bands, 1.34 eV, is well under HSE06's with spin–orbit coupling, 2.49, so a light band's mass is probably too light."], "on_the_method": {"known_error": "These bands' gap is far from HSE06's, which our tests don't cover, and a light band's mass can then be off by a factor of two or more."}}, "run_times": {"this_property": ["r²SCAN+rVV10 single point with band energies, 6 runs (18 atoms, 20 k-points): from 14 s (bands at 28 k-points) to 3.1 min (bands at 320 k-points) on 16 vCPUs (Intel Xeon), summing to 8.6 min.", "r²SCAN+rVV10 single point with band energies (18 atoms, 20 k-points, bands at 1 k-point): 21 s on 4 vCPUs (Intel Xeon).", "BoltzTraP2, band interpolation and Boltzmann transport (18 atoms, 6 bands, 334 irreducible k-points): 13 s on 4 vCPUs (AMD EPYC).", "Together these used 2.3 vCPU-hours."]}}